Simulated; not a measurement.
{"formula": "Ti4SnO10", "space_group": "P-1", "property": "dielectric response", "method": {"name": "r²SCAN perturbation theory, at 0 K", "program": "dft", "known_error": "In our tests against measurements, in r²SCAN, electronic permittivities over 5, in transition metals' compounds, were typically 16% too high (12 crystals)."}, "notes": ["The indices and the reflectance, at normal incidence, hold well below the gap and above the vibrations, and the polarisability is by Clausius and Mossotti's relation. A single permittivity is a mean over directions, and the single index and the reflectance follow from the mean electronic permittivity. The principal indices are listed lowest first, and the birefringence is their spread.", "Tensors have x along a and y in the plane of a and b, and a Born tensor is that of the atom at its site's listed position, with a row for each direction of the field. An element's sites are numbered in the structure's order.", "The listed frequencies are harmonic, at Γ and transverse, with each degenerate set given once, and a negative one is imaginary. Stability away from Γ wasn't calculated.", "The values leave out spin–orbit coupling.", "The remaining notes are on the crystal's structure and ground state.", "The gap in r²SCAN is typically 20 to 30% too narrow, by our tests."], "structure": {"cell": {"a": 4.641, "b": 5.525, "c": 12.885, "alpha": 101.91, "beta": 90.05, "gamma": 90.03}, "sites": [["Ti", "1a", 0, 0, 0], ["Ti", "1e", 0.5, 0.5, 0], ["Ti", "2i", 0.0006, 0.5774, 0.4009], ["Ti", "2i", 0.4835, 0.9136, 0.5986], ["Ti", "2i", 0.4972, 0.2968, 0.1996], ["Sn", "2i", 0.0023, 0.7988, 0.2011], ["O", "2i", 0.1949, 0.3458, 0.4625], ["O", "2i", 0.1959, 0.1449, 0.6542], ["O", "2i", 0.2004, 0.5324, 0.265], ["O", "2i", 0.1998, 0.7443, 0.0555], ["O", "2i", 0.1988, 0.9362, 0.8642], ["O", "2i", 0.3018, 0.2481, 0.0624], ["O", "2i", 0.2985, 0.6488, 0.6614], ["O", "2i", 0.3084, 0.8442, 0.4604], ["O", "2i", 0.3179, 0.0449, 0.2625], ["O", "2i", 0.3171, 0.4443, 0.8607]], "relaxed_in": "r²SCAN", "starting_structure": "a calculated one from the Materials Project"}, "values": {"static_permittivity": null, "electronic_permittivity": 6.11, "ionic_permittivity": null, "refractive_index": 2.47, "principal_refractive_indices": [2.372, 2.433, 2.607], "birefringence": 0.235, "reflectance_below_the_gap": 0.18, "electronic_polarisability_Å3_per_formula_unit": 24.3, "static_permittivity_tensor": null, "electronic_permittivity_tensor": [[5.79, -0.12, -0.09], [-0.12, 6.01, -0.45], [-0.09, -0.45, 6.54]], "born_charges_e": [{"site": "Ti1", "mean": 6.68, "tensor": [[6.71, 0.18, 0.14], [0.1, 6.67, 0.11], [0.12, 0.17, 6.66]]}, {"site": "Ti2", "mean": 6.3, "tensor": [[5.66, -0.81, -0.91], [-1.18, 6.67, -1.01], [-0.3, -1.12, 6.57]]}, {"site": "Ti3", "mean": 6.16, "tensor": [[6.01, 0.56, 0.49], [0.7, 5.99, -0.28], [0.39, -0.23, 6.48]]}, {"site": "Ti4", "mean": 6.0, "tensor": [[5.5, -0.49, -0.93], [-0.89, 6.12, -0.85], [-0.35, -0.8, 6.38]]}, {"site": "Ti5", "mean": 6.36, "tensor": [[5.79, -1.2, -0.11], [-0.59, 5.7, -0.67], [-0.97, -0.62, 7.59]]}, {"site": "Sn", "mean": 4.84, "tensor": [[4.68, 0.52, 0.24], [0.42, 4.79, -0.11], [0.31, -0.22, 5.06]]}, {"site": "O1", "mean": -2.89, "tensor": [[-2.7, 1.3, 0.58], [1.26, -2.81, 0.34], [0.5, 0.51, -3.17]]}, {"site": "O2", "mean": -2.9, "tensor": [[-2.93, 1.55, 0.71], [1.61, -3.31, -0.05], [0.72, -0.07, -2.45]]}, {"site": "O3", "mean": -2.99, "tensor": [[-2.99, 1.09, 1.29], [0.94, -2.46, -0.06], [1.4, -0.21, -3.52]]}, {"site": "O4", "mean": -2.99, "tensor": [[-3.01, 1.69, 0.44], [1.69, -3.54, 0.22], [0.43, 0.21, -2.42]]}, {"site": "O5", "mean": -2.98, "tensor": [[-3.02, 1.06, 1.32], [1.06, -2.39, -0.28], [1.38, -0.27, -3.55]]}, {"site": "O6", "mean": -3.22, "tensor": [[-3.0, -1.32, -0.94], [-1.33, -3.14, 0.34], [-0.91, 0.33, -3.53]]}, {"site": "O7", "mean": -3.21, "tensor": [[-3.14, -1.41, -1.16], [-1.4, -3.01, 0.19], [-1.16, 0.1, -3.47]]}, {"site": "O8", "mean": -2.97, "tensor": [[-2.66, -1.42, -0.45], [-1.33, -2.99, 0.29], [-0.6, 0.39, -3.25]]}, {"site": "O9", "mean": -2.87, "tensor": [[-2.41, -0.83, -0.55], [-0.79, -2.84, 0.76], [-0.51, 0.74, -3.37]]}, {"site": "O10", "mean": -2.84, "tensor": [[-2.31, -0.77, -0.55], [-0.82, -2.79, 0.63], [-0.55, 0.63, -3.41]]}], "infrared_active_frequencies_cm-1": [-97, -49, 61, 68, 123, 132, 150, 174, 180, 192, 214, 228, 240, 245, 252, 274, 289, 305, 314, 321, 335, 356, 361, 371, 389, 399, 410, 429, 440, 446, 466, 471, 476, 481, 494, 507, 537, 540, 581, 602, 640, 684, 700, 755, 779], "permittivity_that_each_adds": null, "other_optical_frequencies_cm-1": [62, 96, 110, 129, 142, 153, 170, 187, 221, 239, 255, 264, 269, 278, 302, 308, 329, 330, 373, 392, 400, 413, 426, 438, 440, 461, 469, 471, 478, 487, 494, 519, 536, 584, 592, 609, 639, 684, 698, 745, 772, 802], "highest_polar_longitudinal_frequency_cm-1": 809}, "ground_state": {"method": "r²SCAN", "program": "dft", "energy_above_hull_meV_per_atom": 30, "magnetic_order": "none"}, "notes_on_the_results": {"notes": ["The static permittivity is too unsure to count as a result. A vibration at Γ is imaginary, at 97i cm⁻¹, so in r²SCAN the crystal would distort, unless zero-point motion or heat holds it. The ions' response holds only at a minimum. Moving the atoms along the vibration at 97i cm⁻¹ would lower the space group to P1. From the electrons and the real vibrations alone, the static permittivity would be principal values of 33.4, 137 and 213, with a mean of 128. That leaves out a polar vibration that came out imaginary or at zero, so a real crystal's value may be far higher for a field along that vibration's dipole.", "The lowest optical vibration's kinetic energy is 87% Ti, and the highest one's 99% O.", "By site, the lowest vibration's kinetic energy is 55% Ti1 and 32% Ti2.", "The structure's symmetry forbids piezoelectricity."]}, "run_times": {"this_property": ["r²SCAN DFPT Γ-point phonons, permittivity and Born charges with their ground state (30 atoms, 48 k-points, further k-points of its own for the field's response): 4.0 min on 16 vCPUs (AMD EPYC)."]}}